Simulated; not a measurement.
{"material": "amorphous Zr₇₇Ti₂₃ oxide", "nominal_atomic_percent": {"O": 66.67, "Ti": 7.67, "Zr": 25.67}, "how_its_cells_were_made": "The learned potential PET-MAD-S 1.6 cooled 6 melts of about 102 atoms (starting temperature 3500 to 3900 K) at 79 to 240 K/ps, with its pressure corrected to DFT's, to 45% of their starting temperature, and then to 300 K in a few ps. VASP, in r²SCAN+rVV10 without spin, then relaxed each glass's atoms and volume at 0 K. Springs kept the hot anions from pairing. So fast a quench leaves more disorder than a real glass has, and the composition may really crystallise or unmix.", "cells": 6, "density": {"method": "The volume that VASP's r²SCAN+rVV10 gave after the learned potential's quench.", "known_error": "It was 4% from the measured density (root mean square) in 45 oxide glasses and dense films.", "g_per_cm3": 5.29}, "thermal_conductivity": {"method": "Calculated by the harmonic theory of Allen and Feldman, in r²SCAN+rVV10 without spin, by our plane-wave PAW DFT code. That relaxed each cell's atoms again at its volume, to 0.003 eV/Å, and found its force constants by perturbation theory, at 500 eV and Γ. They were interpolated to 4×4×4 wavevectors, with the long-ranged forces of the Born charges. A mode's diffusivity sums its couplings to the others by the heat flux, and we gave that sum's delta function a Gaussian's standard deviation of 1.1 to 1.2 meV, which is four spacings of the lower half of the modes. The modes have Bose–Einstein statistics, and the structure is frozen at every temperature. Anharmonicity, the long free paths of sound waves, any electrons' heat and a film's interfaces are left out.", "known_error": "It usually reads low, and it failed its check on films. For about 55 bulk oxide glasses at room temperature, it gave a median 0.8 of the measured value, and 0.65 to 1.1 for eight in ten. About a quarter of those were measured as diffusivities, which we multiplied by our own heat capacities. For 19 oxide and nitride films the median was 0.8 too, but that range was 0.5 to 1.6, and it predicted the changes between one laboratory's films no better than assuming none. In–Zn and In–Ga–Zn oxides read 0.45 to 0.75, and no oxide of Hf or Zr could be checked. Other temperatures are nearly unchecked, and the cold values can be much lower still, as Si₃N₄'s was at 100 K.", "numerical_tests": "In tests on three to fourteen oxide cells each, other k-points, a higher cutoff or HSE06 moved the value at 300 K by under 2%. Twice the atoms moved Al₂O₃'s by 2%, and SiO₂'s by −1 ± 8%. VASP's force constants, with our own sum, agreed within 3% in two cells.", "at_300_k_w_per_m_k": 1.1, "its_standard_error_over_the_cells": 0.02, "by_cell_at_300_k_w_per_m_k": {"1": 1.05, "2": 1.17, "3": 1.11, "4": 1.11, "5": 1.13, "6": 1.03}, "thermal_diffusivity_at_300_k_mm2_per_s": 0.421, "by_temperature_w_per_m_k": {"100 K": 0.506, "150 K": 0.737, "200 K": 0.903, "250 K": 1.02, "300 K": 1.1, "400 K": 1.2, "500 K": 1.26, "600 K": 1.29}}, "minimum_thermal_conductivity": {"method": "Cahill and Pohl's formula, for comparison, with the speeds of sound from Voigt's averages of VASP's r²SCAN+rVV10 elastic constants. For those a learned potential proposed how the ions follow a strain.", "known_error": "For about 75 oxides and nitrides, the value at 300 K was a median 1.0 times the measured one, and 0.7 to 1.6 for eight in ten. Such cells' Young's moduli average about a fifth under the measured ones, so the speeds are probably a tenth low.", "longitudinal_and_transverse_speeds_km_per_s": [6.31, 3.21], "at_300_k_w_per_m_k": 1.1, "at_high_temperature_w_per_m_k": 1.4}, "thermodynamics": {"method": "Our harmonic sums over the same r²SCAN+rVV10 modes of our DFT code, at constant volume.", "known_error": "They weren't checked against measurements. They leave out anharmonicity, expansion, the glass transition and the configurational entropy.", "heat_capacity_j_per_g_k": {"100 K": 0.181, "150 K": 0.294, "200 K": 0.382, "250 K": 0.447, "300 K": 0.495, "400 K": 0.555, "500 K": 0.588, "600 K": 0.608}, "vibrational_entropy_at_300_k_j_per_k_and_mole_of_atoms": 18.0, "zero_point_energy_mev_per_atom": 70.4}, "vibrations": {"method": "Our sums over the same harmonic r²SCAN+rVV10 modes and Allen–Feldman diffusivities of our DFT code, with the cells pooled. A participation ratio is 1 where all atoms share a mode's energy equally.", "known_error": "They weren't checked against measurements. In four cells of various glasses, VASP's wavenumbers agreed within about 5 cm⁻¹ (root mean square). So small a cell describes the lowest band poorly, and overstates a localised mode's participation ratio.", "columns": ["per cent of the modes", "their mean diffusivity in mm²/s", "per cent of the conductivity at 300 K", "their mean participation ratio at Γ", "per cent of the infrared intensity at Γ, by the Born charges of every cell"], "by_wavenumber_per_cm": {"0 to 50": [0.8, 1.588, 3.9, 0.22, 0.1], "50 to 100": [4.4, 0.716, 9.8, 0.3, 0.7], "100 to 150": [8.1, 0.544, 13.6, 0.31, 1.7], "150 to 200": [8.9, 0.494, 13.1, 0.36, 3.5], "200 to 250": [8.9, 0.454, 11.6, 0.43, 7.4], "250 to 300": [9.1, 0.397, 10.0, 0.46, 11.2], "300 to 350": [8.8, 0.358, 8.2, 0.47, 11.7], "350 to 400": [8.2, 0.345, 7.0, 0.44, 15.9], "400 to 450": [7.6, 0.334, 5.8, 0.42, 14.0], "450 to 500": [7.5, 0.319, 5.0, 0.39, 11.3], "500 to 550": [6.8, 0.304, 4.0, 0.36, 7.2], "550 to 600": [5.7, 0.289, 2.9, 0.32, 5.1], "600 to 650": [3.8, 0.273, 1.6, 0.3, 3.4], "650 to 700": [3.4, 0.288, 1.4, 0.32, 2.0], "700 to 750": [3.4, 0.28, 1.2, 0.28, 1.7], "750 to 800": [2.7, 0.238, 0.7, 0.19, 1.6], "800 to 850": [1.4, 0.174, 0.3, 0.08, 1.1], "850 to 900": [0.5, 0.078, 0.0, 0.04, 0.4], "900 to 950": [0.1, 0.106, 0.0, 0.02, 0.2]}}, "dielectric_response": {"method": "Perturbation theory in r²SCAN+rVV10 by our DFT code, on a shifted 2×2×2 mesh, with the ions' part from the harmonic modes at Γ. One soft mode can dominate that part in a cell, so these are medians over every cell.", "known_error": "These weren't themselves checked against measurements. In 356 oxide cells both constants were a median 2% above those of a method in VASP, whose static constant erred by about 25% against measured oxides. That one was 1.6 to 1.8 times too high for five of nine films with much La or Zr, and only 0.4 to 0.6 of the four highest measured constants, those of Nb₂O₅, SrTa₂O₆, LaLuO₃ and a bismuth borate.", "electronic_dielectric_constant": 5.06, "static_dielectric_constant": 25.8, "mean_born_charges_e": {"O": -2.59, "Ti": 4.82, "Zr": 5.28}}, "notes_on_the_results": {"remarks": ["2 of the 6 melts showed Bragg peaks at first, and ended amorphous only when cooled again, faster."]}, "run_times": ["r²SCAN+rVV10 relaxation, perturbation theory with a field and Allen–Feldman sums in our DFT code, 6 runs (99 to 102 atoms): 496 to 610 s each on 16 vCPUs (AMD EPYC)."]}